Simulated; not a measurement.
{"series": "On fluorinated α-Al₂O₃(0001), with 10.2 F per nm², a compound of Si hands one Cl to one Al atom, and leaves with one of the surface's halogen atoms", "what_changes": "the ligands that stay", "about": "These values are gathered from the members' own records, and the series may have further members that aren't given here. A pair of members is compared in the methods that have both. The methods disagree on it if two put it in opposite orders, each by more than any stated margin, and it's otherwise too close to tell if one is within that margin. Signs are counted likewise. A percentage is null where the mean size is within the margin. Agreement between methods doesn't show that they're right.", "quantities": [{"quantity": "the barrier from the lowest earlier minimum on the surface to the saddle, in eV", "methods_and_checks": ["A model of a step in thermal atomic layer etching. Materials and reagents are varied systematically, so this pair needn't be a known or workable etch. A star marks what is bound to the surface. Each gas is the one written molecule, though some would condense or form dimers, as those of Al and Ga do strongly. Plane-wave PAW DFT on slabs in the DFT code, with no zero-point terms. A learned potential proposed the structures, r²SCAN+rVV10 converged them, and any other method is a single point on those. This sort missed our check against the temperatures at which chlorosilanes begin to exchange Cl for F on fluoride powders, which tests only an order. Over 14 cases, the path's highest point over the free reagent in r²SCAN+rVV10 put 16 of 22 like pairs (73%) in the measured order, where the mark was 75% and chance gives 50%. No other reagent or sort of surface was tested. Si(CH₃)₄, which doesn't react, lay above SiCl₄ on 5 of the 5 fluorides that have both values, where the mark was 5 of 6. No single step's measured barrier was found. RPBE has no dispersion term, so can put a state that dispersion binds, as it does a large adsorbed molecule, far too high. The methods' agreement is therefore also counted without it. A search with twice the effort and another seed led DFT to a highest saddle or a product over 0.1 eV lower in 8 of 28 repeated cases (by up to 1.19 eV), and to another sort of outcome in 3. On bare oxides alone, it found a lower one in 4 of 7. "], "members": [{"member": "SiCl(CH₃)₃", "note": "F* + SiCl(CH₃)₃ → Cl* + SiF(CH₃)₃. Si goes to a terminal F of the same Al atom. In r²SCAN+rVV10 this path's own products lie 0.2 eV above the saddle. It's on the prepared surface, which can rebuild to a lower form. Its own record lists a doubt.", "r²SCAN+rVV10": 0.49, "HSE06-D3(BJ)": 0.51, "rev-vdW-DF2": 0.46, "RPBE": 0.47, "ωB97M-V": 0.47}, {"member": "SiCl₂(CH₃)₂", "note": "F* + SiCl₂(CH₃)₂ → Cl* + SiFCl(CH₃)₂. Si goes to a terminal F of the same Al atom. It's on the prepared surface, which can rebuild to a lower form. Its own record lists a doubt.", "r²SCAN+rVV10": 0.41, "HSE06-D3(BJ)": 0.44, "rev-vdW-DF2": 0.41, "RPBE": 0.54, "ωB97M-V": 0.41}, {"member": "SiCl₃(CH₃)", "note": "F* + SiCl₃(CH₃) → Cl* + SiFCl₂(CH₃). Si goes to a terminal F of the same Al atom. It's on the prepared surface, which can rebuild to a lower form. Its own record lists a doubt. It counts from the gas bound at another site.", "r²SCAN+rVV10": 0.59, "HSE06-D3(BJ)": 0.57, "rev-vdW-DF2": 0.53, "RPBE": 0.53, "ωB97M-V": 0.6}, {"member": "SiCl₄", "note": "F* + SiCl₄ → Cl* + SiFCl₃. Si goes to a terminal F of the same Al atom. It's on the prepared surface, which can rebuild to a lower form. Its own record lists a doubt.", "r²SCAN+rVV10": 0.49, "HSE06-D3(BJ)": 0.49, "rev-vdW-DF2": 0.47, "RPBE": 0.69, "ωB97M-V": 0.51}, {"member": "SiHCl(CH₃)₂", "note": "F* + SiHCl(CH₃)₂ → Cl* + SiHF(CH₃)₂. Si goes to a terminal F of the same Al atom. It's on the prepared surface, which can rebuild to a lower form. Its own record lists a doubt.", "r²SCAN+rVV10": 0.49, "HSE06-D3(BJ)": 0.48, "rev-vdW-DF2": 0.46, "RPBE": 0.5, "ωB97M-V": 0.48}], "agreement": {"margin": 0.03, "all methods but RPBE": {"on_each_member's_sign": {"agree": 5, "disagree": 0}, "on_each_pair's_order": {"agree": 7, "disagree": 0, "too_close_to_tell": 3}}, "all methods": {"on_each_member's_sign": {"agree": 5, "disagree": 0}, "on_each_pair's_order": {"agree": 2, "disagree": 3, "too_close_to_tell": 5}}, "HSE06-D3(BJ) against r²SCAN+rVV10": {"on_each_member's_sign": {"agree": 5, "disagree": 0}, "on_each_pair's_order": {"agree": 7, "disagree": 0, "too_close_to_tell": 3}, "mean_difference": 0.004, "mean_absolute_difference_as_percent_of_the_mean_size": 3.2, "mean_absolute_difference_in_changes_between_members_as_percent_of_their_mean_size": 36.1}, "rev-vdW-DF2 against r²SCAN+rVV10": {"on_each_member's_sign": {"agree": 5, "disagree": 0}, "on_each_pair's_order": {"agree": 7, "disagree": 0, "too_close_to_tell": 3}, "mean_difference": -0.028, "mean_absolute_difference_as_percent_of_the_mean_size": 5.7, "mean_absolute_difference_in_changes_between_members_as_percent_of_their_mean_size": 36.1}, "ωB97M-V against r²SCAN+rVV10": {"on_each_member's_sign": {"agree": 5, "disagree": 0}, "on_each_pair's_order": {"agree": 7, "disagree": 0, "too_close_to_tell": 3}, "mean_difference": 0.0, "mean_absolute_difference_as_percent_of_the_mean_size": 2.4, "mean_absolute_difference_in_changes_between_members_as_percent_of_their_mean_size": 27.8}, "RPBE against r²SCAN+rVV10": {"on_each_member's_sign": {"agree": 5, "disagree": 0}, "on_each_pair's_order": {"agree": 2, "disagree": 3, "too_close_to_tell": 5}, "mean_difference": 0.052, "mean_absolute_difference_as_percent_of_the_mean_size": 17.0, "mean_absolute_difference_in_changes_between_members_as_percent_of_their_mean_size": 186.1}}}, {"quantity": "the largest rise on the whole way from the reactants to the products, any desorption included, in eV", "methods_and_checks": ["A model of a step in thermal atomic layer etching. Materials and reagents are varied systematically, so this pair needn't be a known or workable etch. A star marks what is bound to the surface. Each gas is the one written molecule, though some would condense or form dimers, as those of Al and Ga do strongly. Plane-wave PAW DFT on slabs in the DFT code, with no zero-point terms. A learned potential proposed the structures, r²SCAN+rVV10 converged them, and any other method is a single point on those. This sort missed our check against the temperatures at which chlorosilanes begin to exchange Cl for F on fluoride powders, which tests only an order. Over 14 cases, the path's highest point over the free reagent in r²SCAN+rVV10 put 16 of 22 like pairs (73%) in the measured order, where the mark was 75% and chance gives 50%. No other reagent or sort of surface was tested. Si(CH₃)₄, which doesn't react, lay above SiCl₄ on 5 of the 5 fluorides that have both values, where the mark was 5 of 6. No single step's measured barrier was found. RPBE has no dispersion term, so can put a state that dispersion binds, as it does a large adsorbed molecule, far too high. The methods' agreement is therefore also counted without it. A search with twice the effort and another seed led DFT to a highest saddle or a product over 0.1 eV lower in 8 of 28 repeated cases (by up to 1.19 eV), and to another sort of outcome in 3. On bare oxides alone, it found a lower one in 4 of 7. "], "members": [{"member": "SiCl(CH₃)₃", "note": "F* + SiCl(CH₃)₃ → Cl* + SiF(CH₃)₃. Si goes to a terminal F of the same Al atom. In r²SCAN+rVV10 this path's own products lie 0.2 eV above the saddle. It's on the prepared surface, which can rebuild to a lower form. In r²SCAN+rVV10 it is the leaving molecule's desorption (with any later settling of the surface), after the exchange, from the most strongly bound state that a separate search found, into which no path was calculated. Along the path alone it's 0.90 eV. Its own record lists a doubt.", "r²SCAN+rVV10": 1.2, "HSE06-D3(BJ)": 1.16, "rev-vdW-DF2": 1.0, "RPBE": 0.64, "ωB97M-V": 1.21}, {"member": "SiCl₂(CH₃)₂", "note": "F* + SiCl₂(CH₃)₂ → Cl* + SiFCl(CH₃)₂. Si goes to a terminal F of the same Al atom. It's on the prepared surface, which can rebuild to a lower form. In r²SCAN+rVV10 it is the leaving molecule's desorption (with any later settling of the surface), after the exchange, from the most strongly bound state that a separate search found, into which no path was calculated. Along the path alone it's 0.72 eV. Its own record lists a doubt.", "r²SCAN+rVV10": 0.97, "HSE06-D3(BJ)": 0.94, "rev-vdW-DF2": 0.79, "RPBE": 0.76, "ωB97M-V": 0.98}, {"member": "SiCl₃(CH₃)", "note": "F* + SiCl₃(CH₃) → Cl* + SiFCl₂(CH₃). Si goes to a terminal F of the same Al atom. It's on the prepared surface, which can rebuild to a lower form. In r²SCAN+rVV10 it is the leaving molecule's desorption (with any later settling of the surface), after the exchange, from the most strongly bound state that a separate search found, into which no path was calculated. Along the path alone it's 0.59 eV. Its own record lists a doubt.", "r²SCAN+rVV10": 0.76, "HSE06-D3(BJ)": 0.73, "rev-vdW-DF2": 0.58, "RPBE": 1.0, "ωB97M-V": 0.77}, {"member": "SiCl₄", "note": "F* + SiCl₄ → Cl* + SiFCl₃. Si goes to a terminal F of the same Al atom. It's on the prepared surface, which can rebuild to a lower form. Its own record lists a doubt.", "r²SCAN+rVV10": 0.53, "HSE06-D3(BJ)": 0.54, "rev-vdW-DF2": 0.47, "RPBE": 1.15, "ωB97M-V": 0.54}, {"member": "SiHCl(CH₃)₂", "note": "F* + SiHCl(CH₃)₂ → Cl* + SiHF(CH₃)₂. Si goes to a terminal F of the same Al atom. It's on the prepared surface, which can rebuild to a lower form. In r²SCAN+rVV10 it is the leaving molecule's desorption (with any later settling of the surface), after the exchange, from the most strongly bound state that a separate search found, into which no path was calculated. Along the path alone it's 0.65 eV. Its own record lists a doubt.", "r²SCAN+rVV10": 1.12, "HSE06-D3(BJ)": 1.07, "rev-vdW-DF2": 0.93, "RPBE": 0.64, "ωB97M-V": 1.13}], "agreement": {"margin": 0.03, "all methods but RPBE": {"on_each_member's_sign": {"agree": 5, "disagree": 0}, "on_each_pair's_order": {"agree": 10, "disagree": 0}}, "all methods": {"on_each_member's_sign": {"agree": 5, "disagree": 0}, "on_each_pair's_order": {"agree": 0, "disagree": 9, "too_close_to_tell": 1}}, "HSE06-D3(BJ) against r²SCAN+rVV10": {"on_each_member's_sign": {"agree": 5, "disagree": 0}, "on_each_pair's_order": {"agree": 10, "disagree": 0}, "mean_difference": -0.028, "mean_absolute_difference_as_percent_of_the_mean_size": 3.5, "mean_absolute_difference_in_changes_between_members_as_percent_of_their_mean_size": 7.6}, "rev-vdW-DF2 against r²SCAN+rVV10": {"on_each_member's_sign": {"agree": 5, "disagree": 0}, "on_each_pair's_order": {"agree": 10, "disagree": 0}, "mean_difference": -0.162, "mean_absolute_difference_as_percent_of_the_mean_size": 17.7, "mean_absolute_difference_in_changes_between_members_as_percent_of_their_mean_size": 17.1}, "ωB97M-V against r²SCAN+rVV10": {"on_each_member's_sign": {"agree": 5, "disagree": 0}, "on_each_pair's_order": {"agree": 10, "disagree": 0}, "mean_difference": 0.01, "mean_absolute_difference_as_percent_of_the_mean_size": 1.1, "mean_absolute_difference_in_changes_between_members_as_percent_of_their_mean_size": 0.0}, "RPBE against r²SCAN+rVV10": {"on_each_member's_sign": {"agree": 5, "disagree": 0}, "on_each_pair's_order": {"agree": 0, "disagree": 9, "too_close_to_tell": 1}, "mean_difference": -0.078, "mean_absolute_difference_as_percent_of_the_mean_size": 46.1, "mean_absolute_difference_in_changes_between_members_as_percent_of_their_mean_size": 181.2}}}, {"quantity": "the saddle's energy from the gas, in eV", "methods_and_checks": ["A model of a step in thermal atomic layer etching. Materials and reagents are varied systematically, so this pair needn't be a known or workable etch. A star marks what is bound to the surface. Each gas is the one written molecule, though some would condense or form dimers, as those of Al and Ga do strongly. Plane-wave PAW DFT on slabs in the DFT code, with no zero-point terms. A learned potential proposed the structures, r²SCAN+rVV10 converged them, and any other method is a single point on those. This sort missed our check against the temperatures at which chlorosilanes begin to exchange Cl for F on fluoride powders, which tests only an order. Over 14 cases, the path's highest point over the free reagent in r²SCAN+rVV10 put 16 of 22 like pairs (73%) in the measured order, where the mark was 75% and chance gives 50%. No other reagent or sort of surface was tested. Si(CH₃)₄, which doesn't react, lay above SiCl₄ on 5 of the 5 fluorides that have both values, where the mark was 5 of 6. No single step's measured barrier was found. RPBE has no dispersion term, so can put a state that dispersion binds, as it does a large adsorbed molecule, far too high. The methods' agreement is therefore also counted without it. A search with twice the effort and another seed led DFT to a highest saddle or a product over 0.1 eV lower in 8 of 28 repeated cases (by up to 1.19 eV), and to another sort of outcome in 3. On bare oxides alone, it found a lower one in 4 of 7. "], "members": [{"member": "SiCl(CH₃)₃", "note": "F* + SiCl(CH₃)₃ → Cl* + SiF(CH₃)₃. Si goes to a terminal F of the same Al atom. In r²SCAN+rVV10 this path's own products lie 0.2 eV above the saddle. It's on the prepared surface, which can rebuild to a lower form. Its own record lists a doubt.", "r²SCAN+rVV10": -0.36, "HSE06-D3(BJ)": -0.36, "rev-vdW-DF2": -0.24, "RPBE": 0.64, "ωB97M-V": -0.39}, {"member": "SiCl₂(CH₃)₂", "note": "F* + SiCl₂(CH₃)₂ → Cl* + SiFCl(CH₃)₂. Si goes to a terminal F of the same Al atom. It's on the prepared surface, which can rebuild to a lower form. Its own record lists a doubt.", "r²SCAN+rVV10": -0.27, "HSE06-D3(BJ)": -0.28, "rev-vdW-DF2": -0.15, "RPBE": 0.76, "ωB97M-V": -0.29}, {"member": "SiCl₃(CH₃)", "note": "F* + SiCl₃(CH₃) → Cl* + SiFCl₂(CH₃). Si goes to a terminal F of the same Al atom. It's on the prepared surface, which can rebuild to a lower form. Its own record lists a doubt.", "r²SCAN+rVV10": 0.05, "HSE06-D3(BJ)": 0.01, "rev-vdW-DF2": 0.15, "RPBE": 1.0, "ωB97M-V": 0.04}, {"member": "SiCl₄", "note": "F* + SiCl₄ → Cl* + SiFCl₃. Si goes to a terminal F of the same Al atom. It's on the prepared surface, which can rebuild to a lower form. Its own record lists a doubt.", "r²SCAN+rVV10": 0.1, "HSE06-D3(BJ)": 0.08, "rev-vdW-DF2": 0.23, "RPBE": 1.15, "ωB97M-V": 0.11}, {"member": "SiHCl(CH₃)₂", "note": "F* + SiHCl(CH₃)₂ → Cl* + SiHF(CH₃)₂. Si goes to a terminal F of the same Al atom. It's on the prepared surface, which can rebuild to a lower form. Its own record lists a doubt.", "r²SCAN+rVV10": -0.26, "HSE06-D3(BJ)": -0.29, "rev-vdW-DF2": -0.17, "RPBE": 0.64, "ωB97M-V": -0.29}], "agreement": {"margin": 0.03, "all methods but RPBE": {"on_each_member's_sign": {"agree": 4, "disagree": 0, "too_close_to_tell": 1}, "on_each_pair's_order": {"agree": 9, "disagree": 0, "too_close_to_tell": 1}}, "all methods": {"on_each_member's_sign": {"agree": 1, "disagree": 3, "too_close_to_tell": 1}, "on_each_pair's_order": {"agree": 8, "disagree": 0, "too_close_to_tell": 2}}, "HSE06-D3(BJ) against r²SCAN+rVV10": {"on_each_member's_sign": {"agree": 4, "disagree": 0, "too_close_to_tell": 1}, "on_each_pair's_order": {"agree": 9, "disagree": 0, "too_close_to_tell": 1}, "mean_difference": -0.02, "mean_absolute_difference_as_percent_of_the_mean_size": 9.6, "mean_absolute_difference_in_changes_between_members_as_percent_of_their_mean_size": 8.1}, "rev-vdW-DF2 against r²SCAN+rVV10": {"on_each_member's_sign": {"agree": 5, "disagree": 0}, "on_each_pair's_order": {"agree": 9, "disagree": 0, "too_close_to_tell": 1}, "mean_difference": 0.112, "mean_absolute_difference_as_percent_of_the_mean_size": 53.8, "mean_absolute_difference_in_changes_between_members_as_percent_of_their_mean_size": 8.1}, "ωB97M-V against r²SCAN+rVV10": {"on_each_member's_sign": {"agree": 5, "disagree": 0}, "on_each_pair's_order": {"agree": 9, "disagree": 0, "too_close_to_tell": 1}, "mean_difference": -0.016, "mean_absolute_difference_as_percent_of_the_mean_size": 9.6, "mean_absolute_difference_in_changes_between_members_as_percent_of_their_mean_size": 8.1}, "RPBE against r²SCAN+rVV10": {"on_each_member's_sign": {"agree": 2, "disagree": 3}, "on_each_pair's_order": {"agree": 8, "disagree": 0, "too_close_to_tell": 2}, "mean_difference": 0.986, "mean_absolute_difference_as_percent_of_the_mean_size": 474.0, "mean_absolute_difference_in_changes_between_members_as_percent_of_their_mean_size": 30.6}}}, {"quantity": "the adsorption energy, in eV", "methods_and_checks": ["A model of a step in thermal atomic layer etching. Materials and reagents are varied systematically, so this pair needn't be a known or workable etch. A star marks what is bound to the surface. Each gas is the one written molecule, though some would condense or form dimers, as those of Al and Ga do strongly. Plane-wave PAW DFT on slabs in the DFT code, with no zero-point terms. A learned potential proposed the structures, r²SCAN+rVV10 converged them, and any other method is a single point on those. This sort missed our check against the temperatures at which chlorosilanes begin to exchange Cl for F on fluoride powders, which tests only an order. Over 14 cases, the path's highest point over the free reagent in r²SCAN+rVV10 put 16 of 22 like pairs (73%) in the measured order, where the mark was 75% and chance gives 50%. No other reagent or sort of surface was tested. Si(CH₃)₄, which doesn't react, lay above SiCl₄ on 5 of the 5 fluorides that have both values, where the mark was 5 of 6. No single step's measured barrier was found. RPBE has no dispersion term, so can put a state that dispersion binds, as it does a large adsorbed molecule, far too high. The methods' agreement is therefore also counted without it. A search with twice the effort and another seed led DFT to a highest saddle or a product over 0.1 eV lower in 8 of 28 repeated cases (by up to 1.19 eV), and to another sort of outcome in 3. On bare oxides alone, it found a lower one in 4 of 7. "], "members": [{"member": "SiCl(CH₃)₃", "note": "F* + SiCl(CH₃)₃ → Cl* + SiF(CH₃)₃. It's on the prepared surface, which can rebuild to a lower form. Its own record lists a doubt.", "r²SCAN+rVV10": -0.85, "HSE06-D3(BJ)": -0.86, "rev-vdW-DF2": -0.7, "RPBE": 0.17, "ωB97M-V": -0.86}, {"member": "SiCl₂(CH₃)₂", "note": "F* + SiCl₂(CH₃)₂ → Cl* + SiFCl(CH₃)₂. It's on the prepared surface, which can rebuild to a lower form. Its own record lists a doubt.", "r²SCAN+rVV10": -0.68, "HSE06-D3(BJ)": -0.71, "rev-vdW-DF2": -0.56, "RPBE": 0.22, "ωB97M-V": -0.7}, {"member": "SiCl₃(CH₃)", "note": "F* + SiCl₃(CH₃) → Cl* + SiFCl₂(CH₃). It's on the prepared surface, which can rebuild to a lower form. Its own record lists a doubt.", "r²SCAN+rVV10": -0.54, "HSE06-D3(BJ)": -0.56, "rev-vdW-DF2": -0.39, "RPBE": 0.47, "ωB97M-V": -0.56}, {"member": "SiCl₄", "note": "F* + SiCl₄ → Cl* + SiFCl₃. It's on the prepared surface, which can rebuild to a lower form. Its own record lists a doubt.", "r²SCAN+rVV10": -0.39, "HSE06-D3(BJ)": -0.42, "rev-vdW-DF2": -0.24, "RPBE": 0.46, "ωB97M-V": -0.4}, {"member": "SiHCl(CH₃)₂", "note": "F* + SiHCl(CH₃)₂ → Cl* + SiHF(CH₃)₂. It's on the prepared surface, which can rebuild to a lower form. Its own record lists a doubt.", "r²SCAN+rVV10": -0.75, "HSE06-D3(BJ)": -0.77, "rev-vdW-DF2": -0.63, "RPBE": 0.14, "ωB97M-V": -0.77}], "agreement": {"margin": 0.03, "all methods but RPBE": {"on_each_member's_sign": {"agree": 5, "disagree": 0}, "on_each_pair's_order": {"agree": 10, "disagree": 0}}, "all methods": {"on_each_member's_sign": {"agree": 0, "disagree": 5}, "on_each_pair's_order": {"agree": 8, "disagree": 0, "too_close_to_tell": 2}}, "HSE06-D3(BJ) against r²SCAN+rVV10": {"on_each_member's_sign": {"agree": 5, "disagree": 0}, "on_each_pair's_order": {"agree": 10, "disagree": 0}, "mean_difference": -0.022, "mean_absolute_difference_as_percent_of_the_mean_size": 3.4, "mean_absolute_difference_in_changes_between_members_as_percent_of_their_mean_size": 4.4}, "rev-vdW-DF2 against r²SCAN+rVV10": {"on_each_member's_sign": {"agree": 5, "disagree": 0}, "on_each_pair's_order": {"agree": 10, "disagree": 0}, "mean_difference": 0.138, "mean_absolute_difference_as_percent_of_the_mean_size": 21.5, "mean_absolute_difference_in_changes_between_members_as_percent_of_their_mean_size": 8.0}, "ωB97M-V against r²SCAN+rVV10": {"on_each_member's_sign": {"agree": 5, "disagree": 0}, "on_each_pair's_order": {"agree": 10, "disagree": 0}, "mean_difference": -0.016, "mean_absolute_difference_as_percent_of_the_mean_size": 2.5, "mean_absolute_difference_in_changes_between_members_as_percent_of_their_mean_size": 2.7}, "RPBE against r²SCAN+rVV10": {"on_each_member's_sign": {"agree": 0, "disagree": 5}, "on_each_pair's_order": {"agree": 8, "disagree": 0, "too_close_to_tell": 2}, "mean_difference": 0.934, "mean_absolute_difference_as_percent_of_the_mean_size": 145.5, "mean_absolute_difference_in_changes_between_members_as_percent_of_their_mean_size": 40.7}}}, {"quantity": "the reaction energy, in eV", "methods_and_checks": ["A model of a step in thermal atomic layer etching. Materials and reagents are varied systematically, so this pair needn't be a known or workable etch. A star marks what is bound to the surface. Each gas is the one written molecule, though some would condense or form dimers, as those of Al and Ga do strongly. Plane-wave PAW DFT on slabs in the DFT code, with no zero-point terms. A learned potential proposed the structures, r²SCAN+rVV10 converged them, and any other method is a single point on those. This sort missed our check against the temperatures at which chlorosilanes begin to exchange Cl for F on fluoride powders, which tests only an order. Over 14 cases, the path's highest point over the free reagent in r²SCAN+rVV10 put 16 of 22 like pairs (73%) in the measured order, where the mark was 75% and chance gives 50%. No other reagent or sort of surface was tested. Si(CH₃)₄, which doesn't react, lay above SiCl₄ on 5 of the 5 fluorides that have both values, where the mark was 5 of 6. No single step's measured barrier was found. RPBE has no dispersion term, so can put a state that dispersion binds, as it does a large adsorbed molecule, far too high. The methods' agreement is therefore also counted without it. A search with twice the effort and another seed led DFT to a highest saddle or a product over 0.1 eV lower in 8 of 28 repeated cases (by up to 1.19 eV), and to another sort of outcome in 3. On bare oxides alone, it found a lower one in 4 of 7. "], "members": [{"member": "SiCl(CH₃)₃", "note": "F* + SiCl(CH₃)₃ → Cl* + SiF(CH₃)₃. It's on the prepared surface, which can rebuild to a lower form. Its own record lists a doubt.", "r²SCAN+rVV10": -0.19, "HSE06-D3(BJ)": -0.22, "rev-vdW-DF2": -0.15, "RPBE": -0.09, "ωB97M-V": -0.21}, {"member": "SiCl₂(CH₃)₂", "note": "F* + SiCl₂(CH₃)₂ → Cl* + SiFCl(CH₃)₂. It's on the prepared surface, which can rebuild to a lower form. Its own record lists a doubt.", "r²SCAN+rVV10": -0.27, "HSE06-D3(BJ)": -0.29, "rev-vdW-DF2": -0.22, "RPBE": -0.16, "ωB97M-V": -0.28}, {"member": "SiCl₃(CH₃)", "note": "F* + SiCl₃(CH₃) → Cl* + SiFCl₂(CH₃). It's on the prepared surface, which can rebuild to a lower form. Its own record lists a doubt.", "r²SCAN+rVV10": -0.32, "HSE06-D3(BJ)": -0.34, "rev-vdW-DF2": -0.26, "RPBE": -0.2, "ωB97M-V": -0.33}, {"member": "SiCl₄", "note": "F* + SiCl₄ → Cl* + SiFCl₃. It's on the prepared surface, which can rebuild to a lower form. Its own record lists a doubt.", "r²SCAN+rVV10": -0.34, "HSE06-D3(BJ)": -0.35, "rev-vdW-DF2": -0.27, "RPBE": -0.21, "ωB97M-V": -0.35}, {"member": "SiHCl(CH₃)₂", "note": "F* + SiHCl(CH₃)₂ → Cl* + SiHF(CH₃)₂. It's on the prepared surface, which can rebuild to a lower form. Its own record lists a doubt.", "r²SCAN+rVV10": -0.19, "HSE06-D3(BJ)": -0.22, "rev-vdW-DF2": -0.16, "RPBE": -0.08, "ωB97M-V": -0.21}], "agreement": {"margin": 0.03, "all methods but RPBE": {"on_each_member's_sign": {"agree": 5, "disagree": 0}, "on_each_pair's_order": {"agree": 8, "disagree": 0, "too_close_to_tell": 2}}, "all methods": {"on_each_member's_sign": {"agree": 5, "disagree": 0}, "on_each_pair's_order": {"agree": 8, "disagree": 0, "too_close_to_tell": 2}}, "HSE06-D3(BJ) against r²SCAN+rVV10": {"on_each_member's_sign": {"agree": 5, "disagree": 0}, "on_each_pair's_order": {"agree": 8, "disagree": 0, "too_close_to_tell": 2}, "mean_difference": -0.022, "mean_absolute_difference_as_percent_of_the_mean_size": 8.4, "mean_absolute_difference_in_changes_between_members_as_percent_of_their_mean_size": 11.6}, "rev-vdW-DF2 against r²SCAN+rVV10": {"on_each_member's_sign": {"agree": 5, "disagree": 0}, "on_each_pair's_order": {"agree": 8, "disagree": 0, "too_close_to_tell": 2}, "mean_difference": 0.05, "mean_absolute_difference_as_percent_of_the_mean_size": 19.1, "mean_absolute_difference_in_changes_between_members_as_percent_of_their_mean_size": 23.3}, "ωB97M-V against r²SCAN+rVV10": {"on_each_member's_sign": {"agree": 5, "disagree": 0}, "on_each_pair's_order": {"agree": 8, "disagree": 0, "too_close_to_tell": 2}, "mean_difference": -0.014, "mean_absolute_difference_as_percent_of_the_mean_size": 5.3, "mean_absolute_difference_in_changes_between_members_as_percent_of_their_mean_size": 7.0}, "RPBE against r²SCAN+rVV10": {"on_each_member's_sign": {"agree": 5, "disagree": 0}, "on_each_pair's_order": {"agree": 8, "disagree": 0, "too_close_to_tell": 2}, "mean_difference": 0.114, "mean_absolute_difference_as_percent_of_the_mean_size": 43.5, "mean_absolute_difference_in_changes_between_members_as_percent_of_their_mean_size": 16.3}}}]}